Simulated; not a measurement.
{"material": "A free film of tetragonal (P4₂/nmc) ZrO2 with (001) faces, 6 layers of cations thick, at its crystal's own lattice, with 2 × (O replaced by 2 F) on each face of the cell", "series": ["A free film of tetragonal (P4₂/nmc) ZrO2 with (001) faces, 6 layers of cations thick, at its crystal's own lattice, with both faces ended alike. What changes is the ending.", "A free film of a compound in the phase tetragonal (P4₂/nmc) with (001) faces, 6 layers of cations thick, at its crystal's own lattice, with 2 × (O replaced by 2 F) on each face of the cell. What changes is the compound.", "A free film of ZrO2 with faces that come from the fluorite cube's {100}, 6 layers of cations thick, at its crystal's own lattice, with 2 × (O replaced by 2 F) on each face of the cell. What changes is the phase and its face.", "A free film of tetragonal (P4₂/nmc) ZrO2 with (001) faces, 6 layers of cations thick, at its crystal's own lattice, with n × (O replaced by 2 F) on each face of the cell. What changes is the number n.", "A free film of tetragonal (P4₂/nmc) ZrO2 with (001) faces, at its crystal's own lattice, with 2 × (O replaced by 2 F) on each face of the cell. What changes is the thickness."], "method": "Plane-wave PAW DFT in VASP 6.6.1, with static nuclei and a 600 eV cutoff, on a neutral periodic film of Zr12O20F8 with 14 Å of vacuum and a dipole correction. It was cut from the crystal's r²SCAN+rVV10 structure (indexed on a cell of 3.595, 3.595 and 5.204 Å at 90.0°, 90.0° and 90.0°), with a face of 5.084 × 5.084 Å at 90.0°. Energies are on a 2×2 k-mesh that is shifted off Γ. Levels are on a 2×2 one with Γ, which can miss a band's edge, and so are HSE06's energies, as differences from r²SCAN+rVV10's. One-shot HSE06 is HSE06's energy and levels on r²SCAN+rVV10's orbitals, without self-consistency. There is no vibrational energy, substrate or electrode. The learned potential PET-MAD, with an electrostatic term of ours, relaxed 519 arrangements of a face on 1 cut of the crystal, with the inside held, and then 52 whole films. It also relaxed 2 starts made from the forms that like films take at another thickness or strain, in a smaller cell or in a like compound. With steps from PET-MAD, r²SCAN+rVV10 relaxed 5 structures, and this is the lowest that keeps the phase. The others ended +0.04, +0.13, -1.24 and -1.24 eV from it. One that only DFT keeps may have little or no barrier against leaving its phase. No larger cell was searched, and no other phase unless this film or a like one fell into it. Every atom was free, with no symmetry. The other functionals' values are single points on that structure and on its crystal's. By our own marks, a film keeps its phase if at most a twentieth of its middle layers' bonds break, as few are new, and as vectors they lie within 0.3 Å of the crystal's on average, and keep 40% of the differences between their lengths. A bond that moves by over 1.2 Å counts as broken.", "known_errors": ["We have no measured energy for this sort of ending.", "The crystals' ionisation energies in HSE06, one-shot or self-consistent, against 9 from photoemission on oxides and GaN: 7% off on average (our mark is 10%), and 3 are too large in size; the changes between them are 71% off (mark 50%), and 24 of 27 go the right way. This missed our marks.", "A search with twice the effort, from another seed, found a lower form, by over 0.02 J/m², in 3 of 34 films with an ending or moved ions that keep their phase. The largest gain was 0.09 J/m², or 8% of their mean surface energy.", "The records give the forms so found, but a film with no such start may have missed as much.", "In PBEsol, Quantum ESPRESSO's energies for each area differ from VASP's by 1.1% on average, in 82 of our bare films.", "On average over the 319 of our bare ZrO2 films that had both, one-shot HSE06 differs from self-consistent HSE06 by 0.2% in the energy for each area, +0.05 eV (+0.6%) in the ionisation energy and +0.12 eV (+2.4%) in the gap."], "doubts": ["Some of these results are doubtful; see the notes after them."], "thickness_at_the_crystal's_density_nm": 1.56, "r²SCAN+rVV10_phase": "Of the 48 bonds that its middle has as cut, it has broken 0, and it has made 0 new. As vectors they lie 0.25 Å from the crystal's, and have 40% of the differences between their lengths. The coordination there is 7.1. So it keeps its phase. It is only metastable, as another film that was found lies 1.24 eV a cell (103 meV per cation) lower in r²SCAN+rVV10, at the same lattice. Of the 48 bonds that that one's middle has as cut, it has broken 0, and it has made 0 new. As vectors they lie 0.34 Å from the crystal's, and have -0% of the differences between their lengths. The coordination there is 7.1. So it has left its phase, as it was cut. Of the compound's crystals that we calculated, each turned and strained to fit, the nearest to its middle is tetragonal (P4₂/nmc), with the atoms a root-mean-square 0.03 Å off, and the next is cubic P-43m (the rhombohedral R3m phase before any strain), at 0.15 Å. So it may be the same phase turned or shifted.", "energies": {"about": "The film's energy over that of its crystal and the gases, for the area of its two faces, so it's their mean. The cell takes up 8 HF and gives off 4 H2O, as free molecules at 0 K.", "surface_energy_J_per_m2": {"r²SCAN+rVV10": -0.889, "r²SCAN": -1.017, "PBEsol": -0.814, "LDA": -1.042, "one-shot HSE06": -0.855, "HSE06": -0.862}, "the_compound's_usual_phase": "monoclinic (P2₁/c)", "the_film's_energy_over_that_phase's_crystal_and_the_gases_meV_per_cation": {"r²SCAN+rVV10": -178.2, "r²SCAN": -193.7, "PBEsol": -140.1, "LDA": -225.3, "one-shot HSE06": -133.1, "HSE06": -136.5}, "its_own_crystal's_part_of_that_meV_per_cation": {"r²SCAN+rVV10": 60.9, "r²SCAN": 79.8, "PBEsol": 78.7, "LDA": 54.7, "one-shot HSE06": 96.6, "HSE06": 95.3}, "coverage": "7.74 × (O replaced by 2 F) per nm²", "energy_of_the_change_from_the_bare_film_eV": {"for": "each (O replaced by 2 F)", "r²SCAN+rVV10": -2.047, "r²SCAN": -1.937, "PBEsol": -1.748, "LDA": -2.182, "one-shot HSE06": -1.713, "HSE06": -1.722, "methods_agree_on_the_sign": "yes"}}, "r²SCAN+rVV10_stress": {"about": "The film's stress beyond its crystal's, as the mean of its two faces. It's positive where a face would shrink, and x is along the cell's first axis.", "surface_stress_N_per_m": {"xx": -5.96, "yy": -0.8, "xy": -0.49}}, "levels_eV": {"the_top's_vacuum_over_the_bottom's": {"r²SCAN+rVV10": 0.0, "r²SCAN": 0.0, "PBEsol": 0.0, "LDA": 0.0, "HSE06": 0.0}, "about_the_edges": "Against the vacuum beside each face. The film's own edges are its last filled and first empty levels, wherever in the film they lie. The crystal's edges are those of the bulk, placed by the mean potential at the middle layers' cations, so they leave out surface states and confinement.", "the_film's_own_edges": {"r²SCAN+rVV10": {"top": {"ionisation_energy": 8.37, "electron_affinity": 3.93}, "bottom": {"ionisation_energy": 8.37, "electron_affinity": 3.93}, "gap": 4.44}, "one-shot HSE06": {"top": {"ionisation_energy": 9.16, "electron_affinity": 3.41}, "bottom": {"ionisation_energy": 9.16, "electron_affinity": 3.41}, "gap": 5.75}, "HSE06": {"top": {"ionisation_energy": 9.18, "electron_affinity": 3.59}, "bottom": {"ionisation_energy": 9.18, "electron_affinity": 3.58}, "gap": 5.6}}, "the_crystal's_edges": {"r²SCAN+rVV10": {"top": {"ionisation_energy": 8.65, "electron_affinity": 4.07}, "bottom": {"ionisation_energy": 8.65, "electron_affinity": 4.07}, "gap": 4.58}, "one-shot HSE06": {"top": {"ionisation_energy": 9.37, "electron_affinity": 3.56}, "bottom": {"ionisation_energy": 9.37, "electron_affinity": 3.56}, "gap": 5.8}, "HSE06": {"top": {"ionisation_energy": 9.45, "electron_affinity": 3.74}, "bottom": {"ionisation_energy": 9.45, "electron_affinity": 3.74}, "gap": 5.71}}, "change_in_the_crystal's_ionisation_energy_from_the_bare_film_as_the_faces'_mean": {"r²SCAN+rVV10": 0.53, "one-shot HSE06": 0.53, "HSE06": 0.59, "methods_agree_on_the_sign": "yes"}}, "r²SCAN+rVV10_structure": {"about": "Coordinations are Hoppe's effective ones, with their weighted bond lengths. An anion's charge is Bader's, with its hydrogens'. A face's anions are those down to 1.2 Å under its outer layer of cations.", "space_group_within_0.05_A": "P-1", "its_cut_leaves_two_like_faces": true, "the_crystal": {"coordination": 6.7, "bond_A": 2.156, "bader_charge_e": 2.69, "anions": ["8 O on 4 cations at 2.23 Å, -1.34 e"]}, "layers_of_cations_from_the_top": {"coordination": [6.6, 7.1, 7.1, 7.1, 7.1, 6.6], "bond_A": [2.09, 2.166, 2.165, 2.166, 2.166, 2.09], "bader_charge_e": [2.72, 2.7, 2.69, 2.69, 2.7, 2.72]}, "spacings_between_them_A": [2.786, 2.552, 2.553, 2.552, 2.786], "their_changes_from_the_crystal's_percent": [7.1, -1.9, -1.9, -1.9, 7.1], "each_face's_anions_and_any_foreign_ones_inside": {"top": ["3 F on 2 cations at 2.11 Å, -0.75 e", "1 O on 2 cations at 1.94 Å, -1.15 e"], "bottom": ["3 F on 2 cations at 2.11 Å, -0.75 e", "1 O on 2 cations at 1.94 Å, -1.15 e"], "inside": ["2 F on 3 cations at 2.24 Å, -0.81 e"]}, "cell_A": [[5.084, 0.0, 0.0], [0.0, 5.084, 0.0], [0.0, 0.0, 29.6]], "fractional_positions": {"F": "0.7616 0.7667 0.7641; 0.8784 0.2711 0.7457; 0.3996 0.1485 0.7404; 0.1519 0.1925 0.6690; 0.3479 0.8083 0.3310; 0.1002 0.8524 0.2596; 0.6214 0.7298 0.2543; 0.7383 0.2342 0.2359", "O": "0.2615 0.6503 0.7567; 0.8075 0.7656 0.6783; 0.3032 0.7160 0.6716; 0.6620 0.2967 0.6629; 0.7133 0.7423 0.5907; 0.2849 0.2559 0.5896; 0.2126 0.7504 0.5842; 0.7860 0.2526 0.5812; 0.7868 0.7451 0.5044; 0.2143 0.2546 0.5027; 0.2854 0.7460 0.4973; 0.7129 0.2559 0.4956; 0.7137 0.7481 0.4188; 0.2872 0.2506 0.4158; 0.2148 0.7451 0.4104; 0.7864 0.2584 0.4093; 0.8378 0.7042 0.3371; 0.1966 0.2848 0.3284; 0.6923 0.2353 0.3217; 0.2383 0.3505 0.2433", "Zr": "0.0676 0.9200 0.7259; 0.5567 0.5132 0.7210; 0.4977 0.9930 0.6303; 0.9821 0.5050 0.6284; 0.4985 0.4933 0.5433; 0.0040 0.0011 0.5429; 0.4957 0.9998 0.4571; 0.0012 0.5076 0.4567; 0.5177 0.4958 0.3716; 0.0021 0.0080 0.3697; 0.9431 0.4877 0.2790; 0.4322 0.0809 0.2741"}}, "notes_on_the_results": {"doubts": ["Any faces with which it leaves its phase are passed over, so its faces needn't be those that it has at other thicknesses.", "The bare film that its change counts from is only metastable, 0.03 J/m² over one that has left the phase, in r²SCAN+rVV10.", "No barrier towards the lower film was calculated, so this one may only rest on a shoulder on the way there."]}, "run_times": ["a crystal's r²SCAN+rVV10 relaxation in VASP, with steps from PET-MAD, 10 runs (12 to 24 atoms): 274 to 1,537 s each on 16 vCPUs (AMD EPYC, Intel Xeon).", "a search of the faces with the learned potential PET-MAD, 5 runs (36 to 40 atoms): 118 to 293 s each on 16 vCPUs (AMD EPYC, Intel Xeon).", "a film's r²SCAN+rVV10 relaxation in VASP, with steps from PET-MAD, 8 runs (36 to 40 atoms): 565 to 2,322 s each on 16 vCPUs (AMD EPYC, Intel Xeon).", "relaxations with the learned potential PET-MAD, 5 runs (36 to 40 atoms): 34 to 52 s each on 8 vCPUs (AMD EPYC, Intel Xeon).", "a film's single points in VASP, in r²SCAN+rVV10, r²SCAN, PBEsol and the LDA, with Bader's charges by critic2, 2 runs (36 to 40 atoms): 641 to 662 s each on 16 vCPUs (AMD EPYC).", "a film's one-shot HSE06 single point in VASP, after one in r²SCAN+rVV10, 2 runs (36 to 40 atoms): 403 to 607 s each on 16 vCPUs (AMD EPYC, Intel Xeon).", "a film's HSE06 single point in VASP, after one in r²SCAN+rVV10, 2 runs (36 to 40 atoms): 2,101 to 2,325 s each on 32 vCPUs (AMD EPYC, Intel Xeon).", "a crystal's single points in VASP, in r²SCAN+rVV10, r²SCAN, PBEsol and the LDA, with Bader's charges by critic2 (12 atoms): 151 s on 8 vCPUs (AMD EPYC).", "a crystal's one-shot HSE06 single point in VASP, after one in r²SCAN+rVV10, 3 runs (12 atoms): 97 to 197 s each on 8 vCPUs (AMD EPYC).", "a crystal's HSE06 single point in VASP, after one in r²SCAN+rVV10 (12 atoms): 714 s on 16 vCPUs (AMD EPYC).", "a crystal's single points in VASP, in r²SCAN+rVV10, r²SCAN, PBEsol and the LDA, with Bader's charges by critic2, 2 runs (12 atoms): 155 to 179 s each on 16 vCPUs (AMD EPYC).", "a crystal's HSE06 single point in VASP, after one in r²SCAN+rVV10, 2 runs (12 atoms): 952 to 1,148 s each on 32 vCPUs (AMD EPYC).", "a crystal's r²SCAN+rVV10 relaxation in VASP, with steps from PET-MAD, 2 runs (12 atoms): 330 to 446 s each on 8 vCPUs (Intel Xeon).", "a molecule's r²SCAN+rVV10 relaxation in VASP, and its single points in the other functionals, 2 runs (2 to 3 atoms): 457 to 496 s each on 16 vCPUs (AMD EPYC)."]}